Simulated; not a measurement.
{"formula": "BaAl2(P2O7)2", "space_group": "P-1", "property": "point defect", "of": {"defect": "Ti on Al's site"}, "method": {"name": "r²SCAN supercell at one k-point, searched from several starting structures in PBEsol, relaxed in VASP, given its energies by single points in our DFT code, corrected for its size, and set against HSE06's band edges", "program": "VASP 6.6.1 for the supercells' structures, with our DFT code for their energies, our DFT code for the band edges and the permittivity, our DFT code for the search for higher spins, and pydefect 0.10.1 for the correction", "known_error": "Twenty-nine levels of Ti to Cu, nearly all in tetrahedral semiconductors, were 0.2 eV from measured ones on average, but both in gaps of over 3.5 eV were 0.8 too high; formation energies were 0.5 eV off for Schottky and Frenkel pairs, nearly all in halides, and a like calculation of neutral oxygen vacancies was 0.8 eV off. All those tests but the oxygen vacancies' had VASP's energies for the supercells, and not our DFT code's. For those energies the cells weren't relaxed again in our DFT code, which would usually change the energies only slightly. A capture's relaxation and emission peak are more sensitive to that."}, "notes": ["Charges from +1 to −3 were calculated, in a supercell of 84 atoms whose images lie 9.6 Å apart. There, at one mean-value k-point, away from Γ, VASP relaxed 25 defect structures with PBEsol, and then, with r²SCAN, the best at each charge that the defect held. A relaxation stops, often at its first step in the second functional, once it is predicted to gain under 4 meV more in the first or 8 meV in the second, and that gain is counted. One that runs out of steps may have up to 50 meV left. The size correction (after Kumagai and Oba) uses a static permittivity of 5.5 to 7.7 by axis.", "Where Ti has a partly filled d or f shell, its levels are less sure, since r²SCAN misplaces such a shell.", "The remaining notes are on the crystal's structure and ground state.", "The gap in r²SCAN is typically 20 to 30% too narrow, by our tests."], "caution": "Some of these results are doubtful; see the notes after them.", "values": {"host_band_gap_eV": 7.47, "stable_charges": [1, 0, -1, -2], "transition_levels": [{"charges": "+1/0", "above_valence_band_eV": 3.96, "below_conduction_band_eV": 3.51}, {"charges": "0/-1", "above_valence_band_eV": 6.37, "below_conduction_band_eV": 1.1}, {"charges": "-1/-2", "above_valence_band_eV": 7.06, "below_conduction_band_eV": 0.41}], "formation_energy_with_fermi_level_at_valence_band_top_eV": {"+1": -3.22, "0": 0.74, "-1": 7.12, "-2": 14.18, "-3": 21.98}, "formation_energy_with_fermi_level_in_mid_gap_eV": 0.52, "growth_for_these_energies": {"favours_the_defect": "most", "chemical_potentials_from_elements_at_0_K_eV": {"Ti": -3.92, "Al": -4.03}, "in_equilibrium_with": ["elemental P", "solid AlPO₄ from the Materials Project", "solid TiP₂O₇ (structure by analogy)", "solid BaTi(PO₄)₂ from the Materials Project"]}, "unpaired_electrons": {"+1": 0, "0": 1, "-1": 2, "-2": 1}, "capture_of_a_carrier": {"charge_before": 0, "captures": "hole", "zero_phonon_line_eV": 3.97, "relaxation_energy_eV": 1.12, "mean_phonon_energy_meV": 106, "huang_rhys_factor": 10.5, "classical_barrier_to_nonradiative_capture_eV": 1.81, "emission_peak_if_radiative_eV": 2.85, "emission_width_at_300_K_eV": 0.82}}, "structure": {"cell": {"a": 6.041, "b": 6.088, "c": 7.778, "alpha": 96.59, "beta": 102.3, "gamma": 104.67}, "sites": [["Ba", "1a", 0, 0, 0], ["Al", "2i", 0.3775, 0.6907, 0.2293], ["P", "2i", 0.1808, 0.4648, 0.8073], ["P", "2i", 0.4881, 0.2444, 0.3372], ["O", "2i", 0.0747, 0.6762, 0.2627], ["O", "2i", 0.2259, 0.6382, 0.9772], ["O", "2i", 0.2464, 0.6144, 0.6593], ["O", "2i", 0.3238, 0.3692, 0.2371], ["O", "2i", 0.3328, 0.3001, 0.8288], ["O", "2i", 0.4293, 0.0077, 0.2225], ["O", "2i", 0.4789, 0.2409, 0.5271]], "relaxed_in": "r²SCAN", "starting_structure": "a guess, made by putting other elements into another crystal's structure, and relaxing or resizing it with learned potentials"}, "ground_state": {"method": "r²SCAN", "program": "our DFT code", "energy_above_hull_meV_per_atom": 0, "magnetic_order": "none"}, "notes_on_the_results": {"notes": ["Aligned by the mean electrostatic potential, HSE06's valence-band top lies 0.88 eV below r²SCAN's, and its conduction-band bottom 0.27 eV above r²SCAN's, whose gap is 6.32 eV with the supercell's settings. Unless it is said below, a deep level stays put while those edges move, so its depth changes by that edge's shift.", "The formation energies and levels are from single points in our DFT code with r²SCAN, at the same k-point, on the structures that VASP relaxed: the perfect cell's and the defect's at charges of +1, 0, −1, −2 and −3. The elements' energies are our DFT code's too, as the chemical potentials are. The structures, the spins, the orbitals that decide which states count and the relaxation that follows a capture are VASP's. So are r²SCAN's own gap and band edges above, and the energy by which the perfect crystal traps a carrier, which therefore compares only roughly with the energies here.", "At a charge of +1, it has 6 O at 1.90 to 1.97 Å, where Al had 6 O at 1.86 to 1.93 Å. At a charge of 0, with one unpaired electron and 97% of the atoms' spin on one Ti, it has 6 O at 1.97 to 2.05 Å, where Al had 6 O at 1.86 to 1.93 Å. At a charge of −1, with two unpaired electrons and 96% of the atoms' spin on one Ti, it has 6 O at 2.08 to 2.15 Å, where Al had 6 O at 1.86 to 1.93 Å. At a charge of −2, with one unpaired electron and 93% of the atoms' spin on one Ti, it has 6 O at 2.04 to 2.31 Å and 1 P at 2.43 Å, where Al had 6 O at 1.86 to 1.93 Å, and lies 0.5 Å off the site, and one O atom has moved 0.9 Å away from the defect's site.", "Where a closed shell's last filled and first empty orbitals lay close in energy and were at least partly localised, our DFT code relaxed it in r²SCAN both without spin and as a triplet. For the charge of −3, where they lay 0.70 eV apart, the triplet was then relaxed in VASP too, and there it lies 0.26 eV lower than the closed shell, and so takes its place. No state with opposed spins and no net moment was sought.", "At a charge of 0 the defect can capture a hole from the valence-band top, which frees 3.97 eV. The atoms then move, by 2.0 amu^½ Å in mass-weighted distance, and give 1.12 eV to phonons, so the emission peaks at 2.85 eV. Of that relaxation, 0.45 eV is the correction for the cell's size, mostly for the ions' polarisation beyond it. The motion and its forces are only those within the cell. By the forces that set off that motion, the phonons' mean energy is 106 meV, and so the Huang–Rhys factor is 11. That makes the band 0.81 eV wide at half its height in the cold, and 0.82 eV at 300 K. The two states' parabolas cross 1.8 eV up, which is the classical barrier to capture without light. Any error in HSE06's gap passes into these energies. Stiff modes rule the phonons' mean energy, so the Huang–Rhys factor is a lower bound. This isn't the light of a transition within Ti's own d or f shells, which wasn't calculated. The hole is taken from its band's edge, though by this method it first traps itself in this crystal, by 0.91 eV, which would lower the zero-phonon line by as much. In our tests in GaN, this method's emission peaks were 0.15 to 0.9 eV too low.", "O₂ is taken as no richer than at 1000 K and 1 bar, and all else is at 0 K. With the Fermi level less than 3.22 eV above the valence-band top, or less than 0.38 eV below the conduction-band bottom, its energy is below zero, so it would form until it had pushed the Fermi level back.", "The size correction reaches 2.5 eV, so the energy at a charge of −3 is less sure. By this method, the last electron at a charge of −2 is bound hardly more deeply, if at all, than one that traps itself in the perfect crystal, which gains 0.94 eV with its self-interaction avoided. So it may belong or pass to the host, and that charge may not be stable. Each charge's spin was chosen at a k-point that splits degenerate levels, and in PBEsol unless another came close there or a triplet was run as above, so a higher one may be the true one. Only the nearest neighbours are listed, so longer bonds may be left out. HSE06 often makes so wide a gap too narrow, by a few tenths of an eV or, in the widest, by over 2 eV, so levels may lie further from one edge or both than is given, and one just inside the true gap may be missed. The edges' error also passes into the formation energies of charged states, and of those with a shallow or localised carrier."]}, "run_times": {"this_property": ["Our DFT code, r²SCAN single point (21 atoms, 45 k-points): 14 s on 4 vCPUs (AMD EPYC).", "Our DFT code, HSE06 single point with band energies (21 atoms, 18 k-points, bands at 2 k-points): 75 s on 16 vCPUs (AMD EPYC).", "Our DFT code, r²SCAN single point with band energies (21 atoms, 80 k-points, bands at 4 k-points): 8 s on 16 vCPUs (AMD EPYC).", "Our DFT code, r²SCAN DFPT Γ-point phonons, permittivity and Born charges with their ground state (21 atoms, 45 k-points, further k-points of its own for the field's response): 46 s on 16 vCPUs (AMD EPYC).", "pydefect, finite-size charge corrections, 30 runs: 2 to 4 s each on 4 vCPUs, summing to 76 s.", "Our DFT code, r²SCAN relaxation of a supercell's atoms, to compare its spins, 2 runs (84 atoms, 1 k-point): 88 s (4 steps) and 4.5 min (spin-polarised, 6 steps) on 4 vCPUs (Intel Xeon).", "Our DFT code, r²SCAN single point, 6 runs (84 atoms, 1 k-point): from 18 s to 90 s (spin-polarised, charged cell) on 4 vCPUs (Intel Xeon), summing to 4.9 min.", "Its runs, timed or not, include those on the perfect crystal, and any on an element, but not those behind its hull of competing phases."]}}